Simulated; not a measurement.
{"formula": "BaZn3F9", "space_group": "P6/mmm", "property": "band gap", "method": {"name": "HSE06, without phonons or spin–orbit coupling", "program": "dft", "known_error": "In our tests HSE06 and r²SCAN disagreed on which magnets are half-metals, as on Co₂MnSi and Co₂FeSi, and we have no test of one spin's gap against measurement."}, "notes": ["HSE06 exaggerates a metal's splitting of the spins, and can make a half-metal of one that really has no such gap, or no moments.", "The calculation keeps the crystal's symmetry, so it could miss a gap that needs orbitals or charges to order, or atoms to pair.", "The remaining notes are on the crystal's structure and ground state.", "Without a U, r²SCAN can turn an insulating oxide or halide with moments into a metal.", "r²SCAN can give a metal moments that are too large, or that the real one lacks, and can choose the wrong order."], "caution": "Some of these results are doubtful; see the notes after them.", "values": {"band_gap_eV": 0.0, "gap_of_one_spin_eV": 6.29, "sizes_of_the_largest_moments_within_atomic_spheres_μB": {"Zn": 0.12, "F": 0.12}}, "structure": {"cell": {"a": 7.319, "c": 3.859}, "sites": [["Ba", "1a", 0, 0, 0], ["Zn", "3g", 0.5, 0, 0.5], ["F", "3f", 0.5, 0, 0], ["F", "6m", 0.1907, 0.3814, 0.5]], "relaxed_in": "r²SCAN", "starting_structure": "a calculated one from the Alexandria database"}, "ground_state": {"method": "r²SCAN", "program": "dft", "energy_above_hull_meV_per_atom": 100, "band_gap_eV": 0.0, "magnetic_order": "ferromagnetic", "kind_of_order_is_decided_in_this_method": false}, "notes_on_the_results": {"notes": ["It is a half-metal in HSE06: the majority spin has a gap of 6.29 eV, with the Fermi level about 0.4 eV above the gap's lower edge.", "In r²SCAN it isn't a half-metal.", "HSE06's run for the gap ends with other moments than the ground state's: the net moment per formula unit goes from 0.65 to 1.00 μB.", "The remaining notes are on the crystal's structure and ground state.", "The magnetic order is undecided, since no order with opposed spins was tried.", "The ground state's Fermi level lies about 0.4 eV below a gap of about 4.4 eV, with 1 hole between them for every 13 atoms."]}, "run_times": {"this_property": ["HSE06 single point with band energies (13 atoms, 112 k-points, bands at 8 k-points, spin-polarised): 82 s on 16 vCPUs (Intel Xeon)."]}}